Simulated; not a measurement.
{"formula": "Ca2AuGe2", "space_group": "C2/m", "property": "relaxed structure and formation energy", "method": {"name": "r²SCAN", "program": "dft", "known_error": "On alloys and other crystals with few anions or none in our tests, it missed measured formation enthalpies by 0.05 eV per atom and volumes by 1.5% on average. Its competing phases and elements may have used any of our builds. Put on one zero, their energies agreed within 0.13 meV per atom in nine of ten, but about one magnetic run in fifty ended in another state."}, "notes": ["A learned potential took the relaxation's first steps, and DFT finished it. No distortion of lower symmetry was looked for, except any that an order of spins or orbitals brings, so the crystal may be unstable against one.", "The values with spin–orbit coupling rest on a further run, with no atom moved. All the others leave it out.", "The hull is built from a list of measured and predicted phases of these elements, in the same method. Most of those were relaxed by a learned potential and then loosely by DFT, which in a few left the potential's cell as it was.", "In our tests the cohesive energies of 22 transition metals missed by 0.4 eV per atom on average, and a compound carries its elements' errors in proportion.", "The states at the Fermi level are averaged over about 0.1 eV.", "A label such as Ca1 counts that element's sites, in the structure's order.", "The formation energy is relative to fcc Ca, fcc Au and diamond Ge.", "Our list of phases has no other structure of this formula, so none was compared."], "values": {"formation_energy_eV_per_atom": -0.766, "energy_above_hull_meV_per_atom": 11, "cohesive_energy_eV_per_atom": 3.84, "band_gap_eV": 0.0, "states_at_fermi_level_per_eV_per_atom": 0.29, "unenhanced_sommerfeld_coefficient_mJ_per_K2_per_mol_of_atoms": 0.69, "density_g_per_cm3": 6.2, "volume_Å3_per_atom": 22.63, "magnetic_order": "none", "formation_energy_with_spin_orbit_eV_per_atom": -0.776, "band_gap_with_spin_orbit_eV": 0.0, "states_at_fermi_level_with_spin_orbit_per_eV_per_atom": 0.29, "dimensions_of_bonding": 3, "is_polar": false, "nearest_neighbours_Å": {"Ge–Ge": 2.51, "Au–Ge": 2.6, "Ca–Ge": 3.09}, "neighbours": {"Ca1": "7 Ge at 3.09 to 3.33 Å, 4 Au (1 at 3.13, 2 at 3.16 and 1 at 3.26 Å) and 4 Ca (1 at 3.61, 1 at 3.89 and 2 at 3.92 Å)", "Ca2": "6 Ge (2 at 3.11, 1 at 3.13 and 3 at 3.16 Å), 2 Au at 3.19 Å and 6 Ca at 3.59 to 3.92 Å", "Au": "4 Ge (2 at 2.60, 1 at 2.65 and 1 at 3.05 Å) and 6 Ca at 3.13 to 3.26 Å", "Ge1": "1 Ge at 2.51 Å, 3 Au (2 at 2.60 and 1 at 3.05 Å) and 6 Ca at 3.09 to 3.33 Å", "Ge2": "1 Ge at 2.55 Å, 1 Au at 2.65 Å (Ge–Ge–Au 108°) and 7 Ca at 3.11 to 3.16 Å"}, "lowest_mixture_of_other_formulas": [{"formula": "Ca3AuGe3", "space_group": "C2/m", "share_of_atoms": 0.7, "formation_energy_eV_per_atom": -0.773, "structure_is_from": "Alexandria"}, {"formula": "CaAuGe", "space_group": "Pnma", "share_of_atoms": 0.3, "formation_energy_eV_per_atom": -0.788, "structure_is_from": "the Materials Project"}], "energy_above_that_mixture_meV_per_atom": 11}, "structure": {"cell": {"a": 10.72, "b": 4.467, "c": 10.757, "beta": 118.54}, "sites": [["Ca", "4i", 0.0231, 0, 0.3315], ["Ca", "4i", 0.1895, 0, 0.108], ["Au", "4i", 0.2662, 0, 0.6632], ["Ge", "4i", 0.3671, 0, 0.4423], ["Ge", "4i", 0.4813, 0, 0.1083]], "relaxed_in": "r²SCAN", "before_relaxation": {"source": "a calculated one from the Alexandria database", "space_group": "C2/m", "cell": {"a": 10.786, "b": 4.498, "c": 10.783, "beta": 118.17}, "sites": [["Ca", "4i", 0.0197, 0, 0.3301], ["Ca", "4i", 0.1886, 0, 0.1074], ["Au", "4i", 0.269, 0, 0.6625], ["Ge", "4i", 0.3664, 0, 0.4431], ["Ge", "4i", 0.4793, 0, 0.1086]]}}, "notes_on_the_results": {"notes": ["The relaxed crystal is itself among the listed phases, one from Alexandria.", "No moments survive from a start with parallel spins.", "Its electrons could fill whole bands, but these overlap the next by at least 1.80 eV."]}, "run_times": {"relaxation_and_ground_state": ["The learned potential PET-MAD, first guess at the structure, which DFT may not use (10 atoms): 15 s on 4 vCPUs (AMD EPYC).", "r²SCAN single point, 2 runs (10 atoms): 17 s (50 k-points, spin-polarised) and 18 s (192 k-points, light settings) on 4 vCPUs (AMD EPYC).", "r²SCAN single point, 2 runs (10 atoms): 11 s (450 k-points) and 12 s (192 k-points, spin-polarised, light settings) on 16 vCPUs (AMD EPYC).", "r²SCAN relaxation (10 atoms, 196 k-points, 5 steps): 14 s on 16 vCPUs (AMD EPYC).", "r²SCAN single point with band energies (10 atoms, 240 k-points, bands at 278 k-points): 20 s on 16 vCPUs (AMD EPYC).", "r²SCAN single point with density of states (10 atoms, 100 k-points, 800-point k-mesh for the density of states): 15 s on 16 vCPUs (AMD EPYC).", "r²SCAN+SOC single point with density of states (10 atoms, 100 k-points, 800-point k-mesh for the density of states): 42 s on 16 vCPUs (AMD EPYC).", "Together these used 34 vCPU-minutes."]}}